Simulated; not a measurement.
{"formula": "In3GaF6", "space_group": "Fm-3m", "property": "elastic stiffness", "method": {"name": "r²SCAN, from the stresses under small strains with the atoms relaxed, at 0 K", "program": "dft", "known_error": "In our tests of r²SCAN on semiconductors and insulators without moments, the bulk modulus was typically 6% from the measured one (167 crystals), and the shear modulus 4%, mostly too high (57)."}, "notes": ["The remaining notes are on the crystal's structure and ground state.", "The gap of a halide in r²SCAN is typically 25 to 35% too narrow, by our tests."], "caution": "Some of these results are doubtful; see the notes after them.", "structure": {"cell": {"a": 8.901}, "sites": [["In", "4a", 0, 0, 0], ["In", "8c", 0.25, 0.25, 0.25], ["Ga", "4b", 0.5, 0.5, 0.5], ["F", "24e", 0.287, 0, 0]], "relaxed_in": "r²SCAN", "starting_structure": "a calculated one from the Open Quantum Materials Database"}, "values": {"bulk_modulus_GPa": null, "shear_modulus_GPa": null, "young_modulus_GPa": null, "poisson_ratio": null, "elastically_stable": null, "elastic_constants_GPa": null, "density_g_per_cm3": 4.98}, "ground_state": {"method": "r²SCAN", "program": "dft", "energy_above_hull_meV_per_atom": 102, "magnetic_order": "none"}, "notes_on_the_results": {"notes": ["A strain of about 1% moves atoms by up to 0.25 Å, too far for the stresses to be taken as linear in it, so there are no reliable elastic constants. The crystal is very soft along that motion, or unstable. Atoms of the site In2, counting that element's sites in the structure's order, move furthest, one of them roughly along b, under the strain ε₂ = +1%, ε₅ = −1.5%.", "A linear fit to the stresses all the same gives, in GPa, C₁₁ = 66.8, C₁₂ = 22.8, C₄₄ = −67.6 (atoms relaxed under strains of about 1%). By those the crystal would be mechanically unstable, but such a fit can't show that it is. These numbers may be far off, and don't count as results."]}, "run_times": {"this_property": ["r²SCAN relaxation in a fixed cell for the elastic constants, 2 runs (10 atoms, 5×5×5 k-mesh, 6 steps): 35 to 44 s each on 4 vCPUs (Intel Xeon)."]}}